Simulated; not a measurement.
{"formula": "MgZn3O4", "space_group": "Pmn2_1", "property": "point defect", "of": {"defect": "Li on Mg's site"}, "method": {"name": "HSE06 supercell at one k-point, with the atoms held where r²SCAN left them after a search in PBEsol, and corrected for its size", "program": "VASP 6.6.1, with our DFT code for the band gap and the permittivities, and pydefect 0.10.1 for the correction", "known_error": "Only two deep acceptors' levels were checked, which were 0.06 and 0.13 eV deeper than measured; it binds localised holes less deeply than our study in r²SCAN, by up to 2 eV in the widest gaps."}, "notes": ["Charges from +1 to −1 were calculated, in a supercell of 64 atoms whose images lie 10.0 Å apart. There, at one mean-value k-point, away from Γ, VASP relaxed eight defect structures with PBEsol, and then, with r²SCAN, the best at each charge that the defect held. A relaxation stops, often at its first step in the second functional, once it is predicted to gain under 4 meV more in the first or 8 meV in the second, and that gain is counted. One that runs out of steps may have up to 50 meV left. The size correction (after Kumagai and Oba) uses a static permittivity of 7.6 to 8.5 by axis.", "This Li has no valence electron left to give once the defect's charge is −1, so at +1 the further holes are on the host's atoms, some of which may have formed a new bond. Only the nearest neighbours are listed, so longer bonds may be left out.", "The remaining notes are on the crystal's structure and ground state.", "The gap of an oxide of Zn, Cd, In or tetravalent Sn in r²SCAN is often half the real one."], "caution": "Some of these results are doubtful; see the notes after them.", "structure": {"cell": {"a": 6.486, "b": 5.617, "c": 5.187}, "sites": [["Mg", "2a", 0, 0.1659, 0], ["Zn", "2a", 0, 0.8307, 0.4997], ["Zn", "4b", 0.2499, 0.3342, 0.5], ["O", "2a", 0, 0.1657, 0.6195], ["O", "2a", 0, 0.8339, 0.1175], ["O", "4b", 0.2487, 0.3326, 0.1178]], "relaxed_in": "r²SCAN", "starting_structure": "a calculated one from the Alexandria database"}, "values": {"host_band_gap_eV": 3.2, "stable_charges": null, "transition_levels": [{"charges": "+1/0", "above_valence_band_eV": null, "below_conduction_band_eV": null}, {"charges": "0/-1", "above_valence_band_eV": null, "below_conduction_band_eV": null}]}, "ground_state": {"method": "r²SCAN", "program": "our DFT code", "energy_above_hull_meV_per_atom": 24, "magnetic_order": "none"}, "notes_on_the_results": {"notes": ["VASP then ran HSE06 on three of the defect's structures and on the perfect cell, with the atoms held. Those are the states that were stable in r²SCAN or might become so, and the hybrid hasn't tested any other charge. The valence-band top is the perfect cell's highest level, moved by r²SCAN's step from its k-point to the true top, and the gap of 3.2 eV is HSE06's by our DFT code.", "As the Fermi level rises through the gap, the defect's charge seems to go from +1 to 0, then −1. (+1/0) isn't settled: at a charge of 0, the study in r²SCAN, with self-interaction taken out, traps its hole, and the hybrid binds it less than that study does, and by under 0.6 eV if at all, on a structure from that study. The charge of +1 may not be stable at all, since the state at a charge of 0 may lie lower. (0/−1) isn't settled: at a charge of 0, the study in r²SCAN, with self-interaction taken out, traps its hole, and the hybrid binds it less than that study does, and by under 0.6 eV if at all, on a structure from that study. Whatever that state's energy, the charges +1 and −1 cross 0.32 eV above the valence-band top and 2.89 eV below the conduction-band bottom, so the acceptor level is at least that deep.", "Counting from the valence-band top, the study from r²SCAN's energies, in the same gap, has (0/−1) at 0.83 eV. That study's energy at a charge of 0 isn't plain r²SCAN's, whose self-interaction tends to spread a carrier. The trapped hole's energy is taken from its orbital, as calculated in the same structure without that carrier.", "At a charge of −1, it has 4 O at 1.97 Å, where Mg had 4 O at 1.97 Å. At a charge of +1, it has 4 O at 1.85 to 1.92 Å, where Mg had 4 O at 1.97 Å, and lies 0.3 Å off the site, and 2 O atoms have moved 0.9 Å off their sites.", "At a charge of +1, HSE06 leaves a force of 0.8 eV/Å, net of any in the perfect cell, on an atom, so that state might gain up to some tenths of an eV by relaxing. With self-interaction taken out, the study in r²SCAN traps a hole 0.83 eV from the valence-band top, at a charge of 0. Methods can differ by half an eV or more on such a carrier, even on one structure.", "These further numbers aren't settled. A state at a charge of 0 isn't counted, since a carrier is bound less than in r²SCAN with its self-interaction taken out. If it is counted, then by HSE06's own states, at +1, 0 and −1, (+1/0) lies 0.13 eV above the valence-band top, and (0/−1) lies 0.50 eV above the valence-band top.", "No starting structure put a second hole into the first one's distortion, so a state with two may lie lower than any here, which would deepen its level or add one.", "HSE06 often makes so wide a gap too narrow, by a few tenths of an eV or, in the widest, by over 2 eV, so levels may lie further from one edge or both than is given, and one just inside the true gap may be missed."]}, "run_times": {"this_property": ["Our DFT code, r²SCAN single point (16 atoms, 48 k-points): 11 s on 4 vCPUs (AMD EPYC).", "Our DFT code, HSE06 single point with band energies (16 atoms, 54 k-points, bands at 1 k-point): 48 s on 16 vCPUs (AMD EPYC).", "Our DFT code, r²SCAN single point with band energies (16 atoms, 108 k-points, bands at 4 k-points): 14 s on 4 vCPUs (AMD EPYC).", "Our DFT code, r²SCAN DFPT Γ-point phonons, permittivity and Born charges with their ground state (16 atoms, 96 k-points, further k-points of its own for the field's response): 77 s on 16 vCPUs (AMD EPYC).", "pydefect, finite-size charge corrections, 15 runs: 2 to 3 s each on 4 vCPUs (AMD EPYC), summing to 32 s.", "Its runs, timed or not, include those on the perfect crystal, and the semilocal search for the defect's structures."]}}